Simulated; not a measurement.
{"formula": "C16H4AgCl4N8", "space_group": "I4_1/a", "property": "relaxed structure and formation energy", "method": {"name": "r²SCAN+rVV10", "program": "dft", "known_error": "On molecular and organic crystals with hydrogen in our tests, none with a Hubbard U, it put 14 formation energies 0.1 eV per atom below their measured enthalpies, and made volumes 5% too small, on average. Its competing phases and elements may have used any of our builds. Put on one zero, their energies agreed within 0.13 meV per atom in nine of ten, but about one magnetic run in fifty ended in another state."}, "notes": ["The hull is built from a list of measured and predicted phases of these elements, in the same method. Most of those were relaxed by a learned potential and then loosely by DFT, which in a few left the potential's cell as it was.", "In our tests the cohesive energies of 22 transition metals missed by 0.4 eV per atom on average, and a compound carries its elements' errors in proportion.", "The states at the Fermi level are averaged over about 0.1 eV.", "An organic compound can lie far above the hull and still keep, since its bonds change only over high barriers.", "The groups are judged by their atoms' distances, and leave out bonds to metals.", "A label such as C1 counts that element's sites, in the structure's order.", "The formation energy is relative to fcc Ag, graphite, N₂ molecules, H₂ molecules and Cl₂ molecules.", "Our list of phases has no other structure of this formula, so none was compared."], "values": {"formation_energy_eV_per_atom": 0.193, "energy_above_hull_meV_per_atom": 403, "cohesive_energy_eV_per_atom": 5.25, "band_gap_eV": 0.0, "states_at_fermi_level_per_eV_per_atom": 0.14, "unenhanced_sommerfeld_coefficient_mJ_per_K2_per_mol_of_atoms": 0.34, "density_g_per_cm3": 2.07, "volume_Å3_per_atom": 13.59, "magnetic_order": "none", "covalent_groups_of_non_metals_per_formula_unit": {"C8H2Cl2N4": 2}, "dimensions_of_bonding": 3, "is_polar": false, "nearest_neighbours_Å": {"C–H": 1.08, "C–N": 1.17, "C–C": 1.36, "C–Cl": 1.71, "Ag–N": 2.24}, "neighbours": {"Ag": "4 N at 2.24 Å [AgN₄, with angles of 100 and 131°]", "C1": "1 H at 1.08 Å and 2 C at 1.36 and 1.43 Å (C–C–C 121°)", "C2": "1 N at 1.33 Å and 2 C at 1.43 and 1.45 Å", "C3": "2 C at 1.36 and 1.45 Å (121° apart) and 1 Cl at 1.71 Å", "C4": "2 N at 1.17 and 1.29 Å (173° apart)", "N1": "1 C at 1.17 Å and 1 Ag at 2.24 Å (C–N–Ag 154°)", "N2": "2 C at 1.29 and 1.33 Å (122° apart)", "H": "1 C at 1.08 Å", "Cl": "1 C at 1.71 Å"}, "shortest_distances_of_other_pairs_Å": {"Ag–Ag": 3.66}, "lowest_mixture_of_other_formulas": [{"formula": "C", "share_of_atoms": 0.475}, {"formula": "NH4AgCl3", "space_group": "P-4m2", "share_of_atoms": 0.273, "formation_energy_eV_per_atom": -0.689, "structure_is_from": "Alexandria"}, {"formula": "N2", "space_group": "P4_2/mnm", "share_of_atoms": 0.212, "formation_energy_eV_per_atom": -0.047, "structure_is_from": "the Materials Project"}, {"formula": "C2Cl6", "space_group": "Pnma", "share_of_atoms": 0.04, "formation_energy_eV_per_atom": -0.301, "structure_is_from": "the Materials Project"}], "energy_above_that_mixture_meV_per_atom": 403}, "structure": {"origin_choice": 2, "cell": {"a": 22.134, "c": 3.663}, "sites": [["Ag", "4a", 0, 0.25, 0.125], ["C", "16f", 0.021, 0.0574, 0.8972], ["C", "16f", 0.0383, 0.4616, 0.7928], ["C", "16f", 0.0581, 0.0209, 0.0945], ["C", "16f", 0.0606, 0.3743, 0.4864], ["N", "16f", 0.0536, 0.3251, 0.3775], ["N", "16f", 0.0752, 0.4281, 0.5916], ["H", "16f", 0.0359, 0.1021, 0.8168], ["Cl", "16f", 0.1291, 0.0443, 0.2115]], "relaxed_in": "r²SCAN+rVV10", "before_relaxation": {"source": "a measured one from the Crystallography Open Database", "space_group": "I4_1/a", "origin_choice": 2, "cell": {"a": 22.385, "c": 3.713}, "sites": [["Ag", "4a", 0, 0.25, 0.125], ["C", "16f", 0.0202, 0.0575, 0.9005], ["C", "16f", 0.0389, 0.4625, 0.7958], ["C", "16f", 0.0569, 0.0221, 0.0947], ["C", "16f", 0.0602, 0.376, 0.4933], ["N", "16f", 0.0512, 0.328, 0.3884], ["N", "16f", 0.0767, 0.4303, 0.5966], ["H", "16f", 0.033, 0.0957, 0.8341], ["Cl", "16f", 0.1276, 0.0466, 0.2116]]}}, "measured": ["Measured at 100 K: a = 22.385 Å and c = 3.713 Å (Naito et al., Crystal Growth & Design, 2011; COD 4500239). The relaxed volume is 3.5% smaller. In the measured cell, the relaxed fractional coordinates put every atom but H within 0.10 Å of its measured place, and every H within 0.17 Å. A measured place of H is often rough, above all where it was found with X-rays, which hardly see H and put it too near the atom that it is bonded to."], "notes_on_the_results": {"notes": ["DFT reaches this structure both by itself and after a learned potential has taken the relaxation's first steps. No distortion of lower symmetry was looked for, except any that an order of spins or orbitals brings, so the crystal may be unstable against one.", "No lower state came from starting with parallel spins.", "Its Fermi level lies about 0.2 eV above a gap of about 0.4 eV, with 2 electrons between them for every 66 atoms, and about 0.8 eV below a gap of about 2.2 eV, with 6 holes between them for every 66 atoms."]}, "run_times": {"relaxation_and_ground_state": ["The learned potential PET-MAD, first guess at the structure, which DFT may not use (66 atoms): 29 s on 4 vCPUs (AMD EPYC).", "r²SCAN+rVV10 single point, 6 runs (66 atoms): from 11 s (40 k-points, light settings) to 25 s (135 k-points) on 16 vCPUs (AMD EPYC), summing to 2.0 min.", "r²SCAN+rVV10 relaxation, 4 runs (66 atoms): from 21 s (40 k-points, 2 steps) to 94 s (20 k-points, spin-polarised, 8 steps) on 16 vCPUs (AMD EPYC), summing to 4.8 min.", "r²SCAN+rVV10 single point with band energies (66 atoms, 96 k-points, bands at 69 k-points): 42 s on 16 vCPUs (AMD EPYC).", "Together these used 2.0 vCPU-hours."]}}